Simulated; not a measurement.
{"formula": "SrScZrPt2", "space_group": "I-4m2", "property": "orbital make-up of the electronic states", "method": {"name": "r²SCAN, with Löwdin's projections of the states", "program": "our DFT code", "known_error": "In our tests on 61 crystals, our DFT code and VASP agreed within 0.05 eV on a centre and 1 point on a share nine times in ten, but another choice of orbitals often changes a share by 10 to 60% of itself, and typically moves a centre by 0.1 eV, or by 0.3 for an early metal's d and 0.7 for a metal's p."}, "notes": ["Our DFT code projects the states on free atoms' orbitals, made orthogonal by Löwdin's method, and our own script averages over energy, so counts and shares are approximate.", "A shell's centre is the mean energy of the middle 80% of its filled states, over all its element's atoms, and its marks are the means around their 10% and 90% points. Its count includes its share of the bonds, so a formally empty shell has one too.", "Energies are from the Fermi level, and states are counted down to −12 eV, or −17 for Sc 3d and Zr 4d. A shell may have gaps between its marks, so its centre is a mean and needn't be a level. Weight in a distant band can pull a mark far out, and the centre too.", "Densities of states are of both spins, and are converged to about 5%, except beside narrow peaks and in dips. Those at the Fermi level are averaged over about 0.1 eV, so beside a steep edge they take in its tail.", "The rest of the states lies in shells that aren't named, such as most elements' outer s, or in no orbital, as between the atoms. Most metals' empty p shells aren't projected on, so their neighbours' counts and shares take in part of that weight.", "The empty d shell of Sr is projected on for the shares, and not for the counts.", "The d shells of Sr and Sc are wide enough to take in part of the neighbours' states, so their weight in the filled states and at the Fermi level can be too high.", "These states are calculated without spin–orbit coupling, which would split Pt 5d."], "values": {"filled_shells": {"Sc 3d": {"electrons_per_atom": 1.9, "centre_eV": -2.16, "lower_mark_eV": -4.3, "upper_mark_eV": -0.2}, "Zr 4d": {"electrons_per_atom": 3.2, "centre_eV": -2.24, "lower_mark_eV": -4.5, "upper_mark_eV": -0.2}, "Pt 5d": {"electrons_per_atom": 9.0, "centre_eV": -3.87, "lower_mark_eV": -4.6, "upper_mark_eV": -2.9}}, "states_at_the_fermi_level_per_eV_per_atom": 0.91, "mean_states_per_eV_per_atom_in_ranges_from_the_fermi_level": {"−1.5 to 0 eV": 0.56, "−0.3 to 0 eV": 0.89, "0 to 0.3 eV": 0.55, "0 to 1.5 eV": 0.78}, "shares_at_the_fermi_level_percent": {"Zr 4d": 37, "Sc 3d": 21, "Sr 4d": 16, "Pt 5d": 6, "the rest": 20}, "states_at_the_fermi_level_per_eV_per_atom_of_its_element": {"Sr 4d": 0.72, "Sc 3d": 0.97, "Zr 4d": 1.69, "Pt 5d": 0.15}}, "structure": {"cell": {"a": 4.609, "c": 11.085}, "sites": [["Sr", "2a", 0, 0, 0], ["Sc", "2c", 0, 0.5, 0.25], ["Zr", "2d", 0, 0.5, 0.75], ["Pt", "4e", 0, 0, 0.3792]], "relaxed_in": "r²SCAN", "starting_structure": "a calculated one from the Alexandria database"}, "ground_state": {"method": "r²SCAN", "program": "our DFT code", "energy_above_hull_meV_per_atom": 47, "magnetic_order": "none"}, "notes_on_the_results": {"notes": ["Within 1.5 eV of the Fermi level the density of states, per eV and atom and averaged over about 0.1 eV, is highest (1.63) at the upper end of that range. Within 1.5 eV of the Fermi level it is lowest (0.31) at −1.00 eV."]}, "run_times": {"this_property": ["Our DFT code, r²SCAN single point with density of states, 2 runs (5 atoms, 8×8×8 k-mesh, 16×16×16 k-mesh for the density of states): 63 to 67 s each on 4 vCPUs (AMD EPYC).", "Of these, the runs added for the analysis of the shells (methods run: r²SCAN) used 4.2 vCPU-minutes.", "Of these, the runs added for the analysis of the Fermi level (methods run: r²SCAN) used 4.5 vCPU-minutes.", "A calculation may also rest on runs that weren't added for it."]}}